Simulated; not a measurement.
{"formula": "CaIn3Sn2", "space_group": "Cmmm", "property": "optical response and colour of a metal", "method": {"name": "r²SCAN", "program": "dft", "known_error": "In our tests on 21 metals, its reflectance near 633 nm missed the measured one by 4 percentage points in the median, but by 19 to 28 in copper, TiN and AuAl₂, and in an earlier test by 38 in VN."}, "notes": ["The spectrum is that of independent particles, without local fields or spin–orbit coupling. The free electrons' damping isn't calculated, but taken as 0.1 eV. The transitions between bands are smeared by 0.1 eV, and their lifetimes, which would smooth peaks and dips, are left out.", "A reflectance is a flat surface's at normal incidence, and the colour is that of its mirror reflection in daylight. They and ε are means over polarisations. The film is free-standing and has that mean ε, and the sunlight is AM1.5G. The sphere is far smaller than the wavelength, and a value for a range is a mean over photon energy.", "The lowest plasmon is taken as the first energy at which ε₁ rises through zero with an ε₂ under 2, or under 5 if that zero is sharp. The strongest peak of energy loss can lie far higher. Over 8 eV ε₁ often grazes zero, so the plasmon can be many eV wide, and another zero could have counted. Its energy hasn't been tested against measurement.", "The remaining notes are on the crystal's structure and ground state.", "r²SCAN puts grey tin, the reference for Sn, about 0.1 eV per atom too far below white tin, the metal (against the real difference in Mehl et al., arXiv:2010.07168). So a metal's formation energy can be about 0.1 eV too high for each Sn atom, as our fit to measured intermetallics also finds, with a wide scatter. That changes its energy above the hull only where elemental Sn is a competing phase."], "values": {"unscreened_plasma_energy_of_free_electrons_eV": 6.14, "least_unscreened_plasma_energy_over_polarisations_eV": 5.83, "polarisation_of_plasmon_and_onset": "along c", "lowest_plasmon_eV": 11.97, "interband_onset_eV": null, "reflectance_percent": {"450 nm": 82, "550 nm": 83, "633 nm": 84, "650 nm": 84}, "permittivity_at_633_nm": {"ε1": -33, "ε2": 21}, "interband_ε2": {"0.5 eV": 149, "0.75 eV": 114, "1 eV": 91, "1.25 eV": 67, "1.5 eV": 39, "2 eV": 19, "3 eV": 6.7, "5 eV": 3.0}, "plasmonic_quality_−ε1/ε2_at_633_nm": 1.6, "colour_CIELAB": {"L*": 93, "a*": 0, "b*": 1, "C*": 1}, "sunlight_absorbed_by_an_opaque_piece_percent": 17, "daylight_through_a_10_nm_film_percent": 16, "width_of_hyperbolic_range_eV": 0.0, "absorption_of_a_small_sphere_in_water_um2_per_um3": {"400 to 700 nm": 6.9, "700 to 1350 nm": 1.5}, "mean_interband_ε2_from_800_to_2500_nm": 89}, "structure": {"cell": {"a": 5.007, "b": 14.274, "c": 4.481}, "sites": [["Ca", "2a", 0, 0, 0], ["In", "2c", 0.5, 0, 0.5], ["In", "4j", 0, 0.173, 0.5], ["Sn", "4i", 0, 0.3355, 0]], "relaxed_in": "r²SCAN", "starting_structure": "a calculated one from the Alexandria database"}, "ground_state": {"method": "r²SCAN", "program": "dft", "energy_above_hull_meV_per_atom": 129, "magnetic_order": "none"}, "notes_on_the_results": {"notes": ["The free electrons' plasma energy is 6.14 eV (5.8 along a, 6.0 along b and 6.6 along c). The plasmon is given for light polarised along c, where the crystal conducts best. With the transitions between bands, the lowest plasmon lies at 11.97 eV, where that polarisation's ε₁ rises through zero and ε₂, with the free electrons' part, is 0.15.", "For light polarised along c, the ε₂ of the transitions between bands is already over 1 at 0.3 eV, the lowest energy that is looked at, so no onset is given. A clear window, in which it stays under 1 just above the plasmon, is looked for only where the plasmon lies under 5 eV.", "At 633 nm, depending on the polarisation, it reflects 84% along a, 85% along b and 82% along c, a contrast of 3 points.", "The absorption of a small sphere of it in water has no strong, clear peak between 0.5 and 5 eV, but rises to 115 μm² per μm³ by 5 eV. The sphere's plasmon needs ε₁ near −3.5 and a small ε₂."]}, "run_times": {"this_property": ["r²SCAN single point with independent-particle optics (6 atoms, 378 k-points, 189-point k-mesh for the optics, 90 bands, k·p interpolation between the k-points): 40 s on 4 vCPUs (AMD EPYC)."]}}